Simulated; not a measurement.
{"formula": "PrCo2In", "space_group": "Pmma", "property": "Bader charges", "method": {"name": "r²SCAN, with Bader's analysis of the density", "program": "our DFT code", "known_error": "In our tests on ten compounds of lanthanides with 4f in the core, our DFT code's charge on the lanthanide was 0.03 to 0.08 e higher than VASP's, and no other element's differed by more."}, "notes": ["Sites are numbered by element in the order of the structure's list, and are given only where an element's atoms differ by 0.05 e or more.", "A Bader charge is not an oxidation state: in a salt it's usually smaller, and in an alloy it also counts how the atoms share the space.", "Our own script averages the atoms' charges, and gives any maximum of the density on a bond between two like atoms of a non-metal or metalloid to those atoms.", "Electrons between the atoms, as in an electride, count as an atom's unless the density has a maximum there.", "The remaining notes are on the crystal's structure and ground state.", "Pr is calculated as trivalent, with its 4f electrons held in the core, so their moment and levels are left out. Its PAW file is pslibrary's, regenerated with an added f projector that was set by agreement with VASP.", "r²SCAN puts the magnetic metals Cr, Fe and Co too low in energy beside many of their compounds, so one that has been made can seem unstable, most of all where that element is among its competing phases.", "r²SCAN can give a metal moments that are too large, or that the real one lacks, and can choose the wrong order."], "caution": "The crystal's structure or ground state is in some doubt; see the notes after the results.", "structure": {"cell": {"a": 5.172, "b": 4.034, "c": 7.543}, "sites": [["Pr", "2e", 0.25, 0, 0.3015], ["Co", "2b", 0, 0.5, 0], ["Co", "2e", 0.25, 0, 0.9304], ["In", "2f", 0.25, 0.5, 0.6714]], "relaxed_in": "r²SCAN", "starting_structure": "a calculated one from the Materials Project"}, "values": {"mean_charges_e": {"Pr": 1.33, "Co": -0.35, "In": -0.63}, "charges_of_unlike_sites_e": {"Co1": -0.3, "Co2": -0.39}, "mean_basin_volumes_Å3": {"Pr": 21.9, "Co": 14.7, "In": 27.4}}, "ground_state": {"method": "r²SCAN", "program": "our DFT code", "energy_above_hull_meV_per_atom": 89, "magnetic_order_without_4f_moments": "ferromagnetic", "kind_of_order_is_decided_in_this_method": false}, "notes_on_the_results": {"notes": ["The remaining notes are on the crystal's structure and ground state.", "The magnetic order is undecided, since the lowest states are too close to rank with confidence."]}, "run_times": {"this_property": ["Our DFT code, r²SCAN single point with Bader charges (8 atoms, 560 k-points, spin-polarised): 48 s on 16 vCPUs (AMD EPYC)."]}}